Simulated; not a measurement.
{"formula": "Ba2CoF6", "space_group": "C2/m", "property": "magnetic ordering temperature, exchange couplings and magnons", "method": {"name": "r²SCAN+U (U = 2.3 eV on Co) fit to collinear orders' energies, with a classical Monte Carlo", "program": "The DFT code and UppASD 6.0.2", "known_error": "On oxides and fluorides with a U it was mostly too low, and came within a quarter of the measured ordering temperature for 7 of 9 in our first test but only 1 of 11 in a second, where it gave 0.1 to 2 times the measured one, and it was far too high for a ferromagnetic iodide."}, "notes": ["These values belong to the calculated collinear order, which may well not be the real one, and another order would have others.", "The couplings are from the energies of collinear orders, with the relaxed crystal held. 17 runs were made, in cells of up to 36 atoms. The k-meshes have 16 to 36 points.", "The model leaves out anisotropy, which can hold a collinear order against a small gain.", "The Curie–Weiss temperature is much rougher than an ordering temperature, and can have the wrong sign where couplings compete.", "A coupling's neighbours are the number of such pairs that an atom of its first site has, on average.", "With the same couplings, quantum spins S would have mean-field and Curie–Weiss temperatures (S + 1)/S times as large as these classical ones.", "With a U the couplings and magnons may still be too strong. Classical spins order too low, which can hide that in the temperature.", "The remaining notes are on the crystal's structure and ground state.", "In our tests on five chlorides and bromides, the gap in r²SCAN with a U was up to 1.5 eV too narrow. We have tested no fluoride, whose gap may be several eV too narrow.", "r²SCAN+U can choose the wrong magnetic order, or give one to a crystal that really has none.", "With a U, an order of the d orbitals can distort a crystal far more than it really does."], "caution": "The crystal's structure or ground state is in some doubt; see the notes after the results.", "values": {"neel_temperature_K": null, "mean_field_temperature_K": null, "curie_weiss_temperature_K": -1.7, "model_keeps_the_order": false, "magnon_bandwidth_meV": null, "mean_spins_with_what_they_induce_μB": {"Co": 3.0}, "chief_couplings": [{"pair": "Co–Co", "distance_Å": 5.67, "neighbours": 2, "spins": "opposed", "J_meV": -0.07}, {"pair": "Co–Co", "distance_Å": 5.8, "neighbours": 4, "spins": "half opposed", "J_meV": -0.03}, {"pair": "Co–Co", "distance_Å": 5.83, "neighbours": 4, "spins": "half opposed", "J_meV": -0.04}, {"pair": "Co–Co", "distance_Å": 6.06, "neighbours": 2, "spins": "opposed", "J_meV": -0.01}, {"pair": "Co–Co", "distance_Å": 8.16, "neighbours": 2, "spins": "parallel", "J_meV": 0.0}]}, "structure": {"cell": {"a": 10.126, "b": 5.67, "c": 6.056, "beta": 126.29}, "sites": [["Ba", "4i", 0.247, 0, 0.7452], ["Co", "2a", 0, 0, 0], ["F", "4i", 0.2405, 0, 0.3086], ["F", "8j", 0.0346, 0.2449, 0.7991]], "relaxed_in": "r²SCAN+U (U = 2.3 eV on Co)", "starting_structure": "a calculated one from the Alexandria database"}, "ground_state": {"method": "r²SCAN+U", "program": "dft", "energy_above_hull_meV_per_atom": 62, "magnetic_order": "antiferromagnetic", "kind_of_order_is_decided_in_this_method": false}, "notes_on_the_results": {"notes": ["They are fitted to E = −Σ J e·e over pairs of unit vectors, so a positive J favours parallel spins. There are 7 couplings, out to 8.2 Å, which take in those of longer bonds. The fit misses the energies by 0.00 meV per spin, where those energies span 0.31 meV per spin.", "All of one atom's couplings add up to: Co +0.17 meV. In such a sum each counts as positive where it favours this order. In the model, parallel spins lie 0.31 meV per spin above this order, with the structure held.", "Cooled in UppASD, the model ends in a spiral or canted state, under 0.01 meV per spin below this order. That gain is 2.4% of the cooled state's energy. In that state the Co–Co pairs at 5.80 Å that are parallel in this order have a mean cosine of −0.50, and the Co–Co pairs at 5.83 Å that are parallel in this order have a mean cosine of −0.50.", "In a classical Monte Carlo (UppASD) the cooled state orders at 0.21 K, against 0.69 K in mean field. Since that state isn't the collinear order that was calculated, neither of its temperatures is given as a value.", "The remaining notes are on the crystal's structure and ground state.", "The crystal's relaxation began in space group I4/mmm with 9 atoms in the primitive cell, and didn't keep that symmetry.", "Another structure of this formula, one built by analogy with a form of Ba₂CuF₆, in space group Cmce, lies 61 meV per atom below the crystal.", "Another structure of this formula, one from the Materials Project in space group I4/mmm, lies 55 meV per atom below the crystal.", "The magnetic order is undecided, since the lowest states are too close to rank with confidence.", "The gap depends on the order: in r²SCAN+U and on the same k-points, another state, with a net moment of 3.0 μB per formula unit, has a gap that is 0.07 eV narrower."]}, "run_times": {"this_property": ["r²SCAN+U single point, 17 runs (spin-polarised): from 9 s (18 atoms, 36 k-points) to 33 s (36 atoms, 16 k-points) on 16 vCPUs, summing to 5.4 min.", "UppASD, classical Heisenberg Monte Carlo temperature scan with the model's ground state (2 spins and 14 couplings per cell, supercells of some thousands of spins): 25 s on 16 vCPUs (Intel Xeon).", "Together these used 93 vCPU-minutes."]}}